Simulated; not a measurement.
{"formula": "NaTlGeF6", "space_group": "P312", "property": "electric field gradients and quadrupole couplings", "method": {"name": "r²SCAN", "program": "our DFT code", "known_error": "In our tests on 74 crystals, 83 quadrupole couplings of various elements lay typically 10% from the measured ones, and within 25% four times in five, though small ones can be far off."}, "notes": ["The gradients are for atoms at rest. Vzz is the tensor's principal value of largest size. A coupling is the size of eQVzz/h, for the isotope's tabulated quadrupole moment Q (Stone, IAEA, INDC(NDS)-0833, 2021).", "Spin–orbit coupling is left out, which can move the gradients at and beside Tl. In our tests it moved some heavy elements' by next to nothing, and Bi's in Bi₂Se₃ by over half.", "We haven't compared a gradient at Tl with measurement, so the known error doesn't cover it.", "The remaining notes are on the crystal's structure and ground state.", "Without spin–orbit coupling, the gap in r²SCAN of a halide of Tl or Pb is typically about 10% too narrow.", "With spin–orbit coupling a gap in r²SCAN is usually too narrow, so it needn't be nearer the real one than the gap without."], "values": {"sites": {"Na": {"Vzz_1e21_V_per_m2": 0.91, "asymmetry": 0.0, "Vzz_axis": "along c", "isotope": "23Na", "quadrupole_coupling_size_MHz": 2.3, "highest_NQR_line_MHz": 1.15}, "Tl": {"Vzz_1e21_V_per_m2": -4.3, "asymmetry": 0.0}, "Ge": {"Vzz_1e21_V_per_m2": 0.41, "asymmetry": 0.0, "isotope": "73Ge", "quadrupole_coupling_size_MHz": 1.95, "highest_NQR_line_MHz": 0.325}, "F": {"Vzz_1e21_V_per_m2": 13.4, "asymmetry": 0.1}}}, "structure": {"cell": {"a": 5.599, "c": 5.691}, "sites": [["Na", "1a", 0, 0, 0], ["Tl", "1d", "1/3", "2/3", 0.5], ["Ge", "1e", "2/3", "1/3", 0], ["F", "6l", 0.3961, 0.0746, 0.8184]], "relaxed_in": "r²SCAN", "starting_structure": "a calculated one from the Alexandria database"}, "ground_state": {"method": "r²SCAN", "program": "our DFT code", "energy_above_hull_meV_per_atom": 25, "magnetic_order": "none"}, "repeats": [{"of": "a calculation of field gradients", "report": ["Electric field gradients at Na, by VASP in r²SCAN, for the crystal at rest. Vzz is the tensor's principal value of largest size, in 10²¹ V/m², and η its asymmetry. C_Q is the size of eQVzz/h, for ²³Na, which has spin 3/2 and Q = +104 mb. Every atom is held where it was in our DFT code's calculation of the field gradients.", "Na: Vzz = +0.94 along c and η = 0, so ²³Na has C_Q = 2.36 MHz and its NQR line at 1.18 MHz.", "Vzz at other sites: Tl −2.85, Ge +0.45, F +13.6.", "Spin–orbit coupling is left out, which can move the gradients at and beside Tl.", "In our tests in r²SCAN, gradients of under 10²¹ V/m² differed between the two codes by 0.09 × 10²¹ or more at one site in ten.", "The number of sites follows from the structure, which the repeat holds, so it isn't checked."]}], "run_times": {"this_property": ["Our DFT code, r²SCAN single point with electric field gradients (9 atoms, 7×7×7 k-mesh): 7 s on 4 vCPUs (AMD EPYC)."]}}